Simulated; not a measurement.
{"title": "COF₂ breaking its C–F bond, on bare NiO(100)", "sort": "an etchant's dissociation", "process": "chemical etching, by neutral molecules or atoms in a vacuum, with no ions, light or solvent", "equation": "the surface + COF₂(g) → COF (on 1 Ni and 1 O) + F (on 2 Ni), with the surface's Ni33–O81 parted", "notation": "A star marks an atom that is bound to the rest of the solid, a dot a dangling bond, and (g) one molecule or atom in the gas.", "surface": "bare NiO(100).", "molecules": ["COF₂, carbonyl fluoride"], "series": [{"series": "A molecule breaks one of its bonds on a bare surface (the surface: bare NiO(100))", "what_changes": "the etchant", "here": "COF₂"}, {"series": "A molecule breaks one of its bonds on a bare surface (the etchant: COF₂)", "what_changes": "the surface and its site", "here": "bare NiO(100)"}], "method": {"slab": "The slab was cut from the bulk crystal, with 3 planes, of which the lowest is held. Its (111) planes of Ni have opposed moments, and the lattice is cubic, at that state's relaxed volume. Its back is bare and relaxed. For this record DFT relaxed all but the 32 held atoms of the slab's 96 (Ni₄₈O₄₈), in a periodic cell of 11.74 by 11.74 Å at 90° (1.38 nm²) that is 20 Å high.", "dft": "Plane-wave PAW DFT, with a cutoff of 570 eV (around which the plane waves fade out), the Γ point alone, Gaussian smearing of 0.01 eV and a dipole correction. Each gas is one molecule in a box, at the same cutoff. Structures were converged on r²SCAN+rVV10's own forces, to 0.03 eV/Å unless a doubt says otherwise, by our optimiser, in which a learned potential only chooses the next point. Each energy is then a single point with a search for lower electronic states, magnetic ones included. The values in HSE06-D3(BJ), rev-vdW-DF2, RPBE and ωB97M-V are such single points on r²SCAN+rVV10's structures, and not those methods' own minima or saddles. RPBE has no dispersion term, so can put a state that dispersion binds, as it does a large adsorbed molecule, far too high.", "search": "Paths were searched with the potential PET-MAD (PET-MAD-S 1.6, learned from r²SCAN without spin), with D3(BJ) added. From 1 choice of reacting atoms it relaxed 196 poses with the bonds half made, tried to climb from 5 of them to saddles, and drove the bonds from 16 other starts, and found 19 paths, repeats included. 3 of the lowest paths were then tried in DFT. The record gives one that runs downhill from the gas if there is one, and otherwise the lowest, preferring those without side reactions. Each saddle has a negative curvature in DFT, and was followed down on both sides. A lower path, or another reaction altogether, may exist. Any barrier between the gas and the path's start wasn't searched for in DFT. Beside those counts, a second search from 22 new starts, with another learned potential, offered DFT one further path. The lowest product was sought from poses of the whole gas, and then by 649 relaxations in another learned potential, with the fragments set down at random sites or as in like cases' products. DFT relaxed 3 of the forms that those searches gave. The times that are listed leave out those searches' runs on the potentials.", "zero_point_terms": "They are harmonic, from the vibrations of 14 atoms at and around the reacting bonds, with all the others held.", "warnings": "The optimiser's points go through the program's interface for dynamics, which can warn of a trajectory's energy whenever the search jumps to an unrelated structure. A real change of electronic state at a given structure shows against its single point, and is then listed as a doubt."}, "known_errors": ["This sort of step hasn't been checked against measurements. Where 17 saddles from the same search were set against experiments, mostly for small molecules on silicon and metals, r²SCAN+rVV10's energy from the gas was off by 0.38 eV on average (70% of their mean size), and too low in 16.", "In a random 44 steps with a whole barrier, a harder search from another seed moved that by a mean 0.04 eV (3%), and lowered no highest saddle by over 0.05 eV, but in two it found only a barrier 0.3 or 0.5 eV (5 or 48%) higher. Of eight with a partial or stray path, it lowered one by 1.05 eV (75% of those barriers' mean). Of 11 with no barrier, it gave a saddle in one. ", "Energies are electronic ones, extrapolated to no smearing, with no zero-point, thermal or entropy terms and no spin–orbit coupling. They hold for this slab and coverage, and the slab's size wasn't varied for this case.", "The usual search tries only some starts, at nearby pairs of sites, so for a dissociation it can miss a much easier route, such as an attack from another side or by a farther atom."], "doubts": ["No Hubbard U is applied to Ni.", "Some of these results are doubtful; see the notes after them."], "reacting_bonds": {"mechanism_searched": "One C–F bond parts. The halves were drawn towards open atoms of the surface, but are free to end anywhere, or to part further.", "site_and_mechanism": "with F drawn to Ni and C to O", "bonds_to_break": ["F99–C97"], "pairs_that_the_search_drew_together": ["Ni65–F99", "O81–C97"]}, "outcome": "One saddle was found on the path. The lowest product found with no other bond of the gas parted is another form of COF (on 1 Ni and 1 O) + F (on 2 Ni).", "values": [{"quantity": "barrier, for a later part of the step", "definition": "The energy of the saddle less that of the path's start.", "eV": {"r²SCAN+rVV10": 0.67, "HSE06-D3(BJ)": 0.69, "rev-vdW-DF2": 0.33, "RPBE": 0.11, "ωB97M-V": 0.75}, "agreement": "The slab's 4 methods with dispersion span 0.42 eV, or 63% of r²SCAN+rVV10's value.", "zero_point_term_to_add_eV": {"r²SCAN+rVV10": 0.0}}, {"quantity": "saddle's energy from the gas, for a later part of the step", "definition": "The energy of the saddle less that of the reactants apart. It's negative where the saddle lies below the gas's level.", "eV": {"r²SCAN+rVV10": -0.48, "HSE06-D3(BJ)": -0.27, "rev-vdW-DF2": -0.52, "RPBE": 0.11, "ωB97M-V": -0.31}, "agreement": "The slab's 4 methods with dispersion agree on the sign, and span 0.25 eV, or 52% of r²SCAN+rVV10's value. RPBE, without dispersion, has the opposite sign to r²SCAN+rVV10.", "zero_point_term_to_add_eV": {"r²SCAN+rVV10": 0.03}}, {"quantity": "reverse barrier, for a part of the step", "definition": "The energy of the saddle less that of the path's end.", "eV": {"r²SCAN+rVV10": 0.06, "HSE06-D3(BJ)": 0.04, "rev-vdW-DF2": 0.16, "RPBE": 0.19, "ωB97M-V": 0.01}, "agreement": "The slab's 4 methods with dispersion span 0.15 eV.", "zero_point_term_to_add_eV": {"r²SCAN+rVV10": -0.01}}, {"quantity": "adsorption energy, as an adduct"}, {"quantity": "reaction energy", "definition": "The energy of the path's end less that of the reactants apart. It's negative where the step releases energy. The product is the minimum in which this path ends, and may not be the lowest.", "eV": {"r²SCAN+rVV10": -0.54, "HSE06-D3(BJ)": -0.31, "rev-vdW-DF2": -0.68, "RPBE": -0.08, "ωB97M-V": -0.32}, "agreement": "The slab's 4 methods with dispersion agree on the sign, and span 0.37 eV, or 69% of r²SCAN+rVV10's value. RPBE, without dispersion, has the same sign as r²SCAN+rVV10.", "zero_point_term_to_add_eV": {"r²SCAN+rVV10": 0.04}}, {"quantity": "reaction energy to the lowest product found", "definition": "The energy of the same bond's splitting, to the lowest product of a separate search over sites and conformers, which a learned potential proposed and DFT relaxed. No path to that product was calculated. This case's series take this value. In it C97 is bonded to O98, O93 and F100; F99 is bonded to Ni65 and Ni68. The lowest product also has O49–Ni65, Ni65–O81 and Ni65–O93 parted, which its energy includes.", "eV": {"r²SCAN+rVV10": -0.7, "HSE06-D3(BJ)": -0.45, "rev-vdW-DF2": -0.8, "RPBE": -0.13, "ωB97M-V": -0.39}, "agreement": "The slab's 4 methods with dispersion agree on the sign, and span 0.41 eV, or 59% of r²SCAN+rVV10's value. RPBE, without dispersion, has the same sign as r²SCAN+rVV10."}], "notes": ["Where two minima follow each other on the path, the saddle between them wasn't located. They can differ in conformation or in bonding.", "No rate is given, since the barrier or the vibrations that were calculated don't support one.", "HSE06-D3(BJ)'s values are less sure, since the program warned of the surface before the step, the path's start, the saddle and the path's end (dispersion reference change).", "D3's coefficients for Ni switch near these structures, by a step of about 0.07 eV for each such atom, so HSE06-D3(BJ)'s values, and any that build on them, are less sure."], "states": {"about": "All of these are r²SCAN+rVV10's, unless a key names another method. An atom's number is its place in the cell, and a bonded neighbour is any atom within about 1.3 times the sum of the covalent radii, which at a saddle can be a mere contact. Energies count from the surface before the step, with any arriving gas far away. An imaginary wavenumber is from DFT's curvature along a direction that the optimiser's model gave, so its size is a lower limit. Stiff vibrations are the harmonic ones above 1300 cm⁻¹, of the atoms around the reacting bonds alone. Atoms' moments are Hirshfeld's. A slab's gap and edges are those of the whole thin slab at its k-points, surface states and underside included, so they aren't the material's own. Where a molecule has no bound empty level, its LUMO is a state of its box. The dipole is the whole cell's, and is positive where its positive end is on top.", "in_order": [{"state": "the surface before the step", "is": "a minimum", "bonded_neighbours_Å": {"Ni65": "O49 2.04, O93 2.07, O96 2.07, O84 2.08, O81 2.08", "O81": "Ni33 2.06, Ni73 2.07, Ni74 2.07, Ni66 2.08, Ni65 2.08"}, "bader_charges_e": {"Ni65": 1.25, "O81": -1.25}, "moments_muB": {"cell": 0.0, "Ni1": 1.6, "Ni2": 1.6, "Ni3": 1.6, "Ni4": 1.6}, "gap_eV": {"r²SCAN+rVV10": 1.88, "HSE06-D3(BJ)": 3.6}, "band_edges_from_the_vacuum_eV": {"r²SCAN+rVV10": {"highest_filled": -4.78, "lowest_empty": -2.9}, "HSE06-D3(BJ)": {"highest_filled": -5.6, "lowest_empty": -2.0}}, "dipole_e_Å": 0.0}, {"state": "the arriving gas", "is": "a molecule of COF₂", "lengths_Å": {"F99–C97": 1.32}, "stiff_vibrations_per_cm": [1957], "bonded_neighbours_Å": {"C97": "O98 1.17, F100 1.32, F99 1.32", "F99": "C97 1.32"}, "bader_charges_e": {"C97": 2.49, "F99": -0.65}, "homo_lumo_gap_eV": {"r²SCAN+rVV10": 7.52, "HSE06-D3(BJ)": 9.08}}, {"state": "the path's start", "is": "a minimum", "energy_eV": -1.15, "lengths_Å": {"F99–C97": 1.37, "Ni65–F99": 2.96, "O81–C97": 1.42}, "stiff_vibrations_per_cm": [1500], "bonded_neighbours_Å": {"Ni65": "O96 2.01, O49 2.06, O84 2.08, O93 2.08, O81 2.09", "O81": "C97 1.42, Ni65 2.09, Ni66 2.17", "C97": "O98 1.24, O81 1.42, F99 1.37, F100 1.54", "F99": "C97 1.37"}, "bader_charges_e": {"Ni65": 1.26, "O81": -1.2, "C97": 2.28, "F99": -0.67, "sum over the atoms from the gas": -0.27}, "moments_muB": {"cell": 0.0, "Ni10": -1.61, "Ni9": -1.61, "Ni1": 1.6, "Ni2": 1.6}, "gap_eV": {"r²SCAN+rVV10": 1.77, "HSE06-D3(BJ)": 3.64}, "dipole_e_Å": -0.59, "other_bonds_since_the_reactants": "Ni73–F100 and Ni74–O98 formed, and Ni33–O81 parted"}, {"state": "intermediate 1", "is": "a minimum", "energy_eV": -0.53, "lengths_Å": {"F99–C97": 3.13, "Ni65–F99": 1.84, "O81–C97": 1.31}, "other_bonds_since_the_reactants": "Ni74–O98 formed, and Ni33–O81 parted"}, {"state": "the saddle", "is": "a saddle", "energy_eV": -0.48, "lengths_Å": {"F99–C97": 3.48, "Ni65–F99": 1.9, "O81–C97": 1.3}, "imaginary_wavenumber_per_cm": 82, "stiff_vibrations_per_cm": [1324, 1699], "bonded_neighbours_Å": {"Ni65": "F99 1.90, O96 2.01, O84 2.12, O81 2.16", "O81": "C97 1.30, Ni65 2.16", "C97": "O98 1.22, O81 1.30, F100 1.31", "F99": "Ni65 1.90"}, "bader_charges_e": {"Ni65": 1.31, "O81": -1.29, "C97": 2.4, "F99": -0.75, "sum over the atoms from the gas": -0.22}, "moments_muB": {"cell": 0.0, "Ni68": -1.62, "Ni65": -1.62, "Ni10": -1.61, "Ni70": -1.61}, "gap_eV": {"r²SCAN+rVV10": 1.45, "HSE06-D3(BJ)": 3.41}, "dipole_e_Å": -0.64, "other_bonds_since_the_reactants": "Ni74–O98 formed, and Ni33–O81 parted"}, {"state": "the path's end", "is": "a minimum", "energy_eV": -0.54, "lengths_Å": {"F99–C97": 3.92, "Ni65–F99": 2.0, "O81–C97": 1.29}, "stiff_vibrations_per_cm": [1325, 1704], "bonded_neighbours_Å": {"Ni65": "O96 1.97, O84 2.06, O81 2.13, F99 2.00", "O81": "C97 1.29, Ni65 2.13", "C97": "O98 1.22, O81 1.29, F100 1.32", "F99": "Ni65 2.00, Ni68 2.05"}, "bader_charges_e": {"Ni65": 1.29, "O81": -1.29, "C97": 2.4, "F99": -0.74, "sum over the atoms from the gas": -0.22}, "moments_muB": {"cell": 0.0, "Ni68": -1.62, "Ni65": -1.62, "Ni4": 1.61, "Ni10": -1.61}, "gap_eV": {"r²SCAN+rVV10": 1.44, "HSE06-D3(BJ)": 3.39}, "dipole_e_Å": -0.53, "other_bonds_since_the_reactants": "Ni68–F99 and Ni74–O98 formed, and Ni33–O81, O49–Ni65 and Ni74–O81 parted"}]}, "structures": {"about": "Positions in Å of the reacting groups and the atoms that hold them, with the vacuum along +z. The minima and saddles are r²SCAN+rVV10's. The slab is periodic in its plane, so two bonded atoms may be printed a cell apart.", "the path's start": "O49 11.76 11.76 8.09; Ni65 11.65 11.67 10.15; Ni66 11.65 14.72 10.13; Ni68 11.71 8.78 10.10; Ni73 14.70 11.66 10.16; Ni74 14.71 14.74 10.20; O81 13.10 13.15 10.51; O84 13.16 10.24 10.09; O93 10.24 13.21 10.12; O96 10.23 10.26 10.11; C97 13.48 13.33 11.86; O98 14.17 14.33 12.11; F99 12.38 13.10 12.64; F100 14.26 12.02 12.12", "the saddle": "O49 11.76 11.78 8.08; Ni65 11.63 11.52 10.44; Ni66 11.60 14.73 10.10; Ni68 11.71 8.86 10.21; Ni73 14.74 11.63 10.10; Ni74 14.74 14.74 10.18; O81 13.08 13.08 10.82; O84 13.28 10.26 10.04; O93 10.24 13.22 10.15; O96 10.16 10.23 9.99; C97 13.43 13.54 11.99; O98 14.32 14.34 12.18; F99 11.65 10.55 12.07; F100 12.71 13.09 12.99", "the path's end": "O49 11.76 11.77 8.05; Ni65 11.65 11.39 10.59; Ni66 11.59 14.72 10.11; Ni68 11.71 8.83 10.27; Ni73 14.75 11.64 10.08; Ni74 14.73 14.74 10.18; O81 13.04 12.97 10.91; O84 13.29 10.29 10.03; O93 10.23 13.23 10.16; O96 10.14 10.27 10.00; C97 13.45 13.45 12.04; O98 14.30 14.31 12.18; F99 11.69 9.95 11.98; F100 12.86 12.93 13.10"}, "notes_on_the_results": {"doubts": ["F99–C97 parted between the path's start and intermediate 1, where no saddle was located, so the saddles given are those of other parts of the step.", "Intermediate 1 lies 0.62 eV above the path's start. No path up to it was converged, so a higher saddle may lie there.", "The program warned of the lowest product in HSE06-D3(BJ) (dispersion reference change).", "The path starts from an adduct, with O81–C97 formed already. No saddle was located for that, and any adsorption energy may be an adduct's.", "At the saddle none of the step's own bonds is clearly forming or breaking: each is either well beyond a bond's length or little changed by the unstable mode, in which F99 moves most. So it's either a very loose saddle or that of another motion on the way, such as a group's turning. Values that rest on it are this path's, and a better path may lie lower.", "DFT also followed a path whose top lies 0.55 eV lower. It was passed over for a side reaction or for its product, so there may be an easier way."]}, "run_times": ["search for the step's paths with the learned potential PET-MAD and D3(BJ) (100 atoms): 1,428 s on 16 vCPUs (Intel Xeon).", "starts for a second search with the learned potential PET-MAD and D3(BJ) (100 atoms): 397 s on 8 vCPUs (AMD EPYC).", "searches for saddles and their ends with a learned potential, and not DFT (100 atoms): 85 s on one shared H100.", "single points on a second search's paths with the learned potential PET-MAD and D3(BJ) (100 atoms): 44 s on 4 vCPUs (AMD EPYC).", "r²SCAN+rVV10 relaxation, with the learned potential PET-MAD choosing the steps, 4 runs (96 to 100 atoms): 261 to 402 s each on 16 vCPUs (AMD EPYC, Intel Xeon 6975P-C).", "r²SCAN+rVV10 single point, with a search for lower electronic states, 8 runs (96 to 100 atoms): 384 to 1,071 s each on 16 vCPUs (AMD EPYC, AMD EPYC 9755, Intel Xeon, Intel Xeon 6975P-C).", "r²SCAN+rVV10 relaxation of a molecule in the DFT code, with the learned potential PET-MAD choosing the steps (4 atoms): 18 s on 8 vCPUs (AMD EPYC).", "r²SCAN+rVV10 single point of a molecule in the DFT code, with a search for lower electronic states (4 atoms): 19 s on 8 vCPUs (AMD EPYC).", "r²SCAN+rVV10 search for saddles and their ends in the DFT code, with the learned potential PET-MAD choosing the steps (100 atoms): 14,940 s on 16 vCPUs (Intel Xeon).", "rev-vdW-DF2 single point, with a search for lower electronic states, 2 runs (96 to 100 atoms): 348 to 610 s each on 16 vCPUs (AMD EPYC, AMD EPYC 9755).", "RPBE single point, with a search for lower electronic states, 2 runs (96 to 100 atoms): 198 to 381 s each on 16 vCPUs (AMD EPYC, AMD EPYC 9755).", "HSE06-D3(BJ) single point, with a search for lower electronic states (100 atoms): 25 s on one H100.", "ωB97M-V single point, with a search for lower electronic states (100 atoms): 45 s on one H100.", "rev-vdW-DF2 single point of a molecule in the DFT code, with a search for lower electronic states (4 atoms): 10 s on 8 vCPUs (AMD EPYC).", "RPBE single point of a molecule in the DFT code, with a search for lower electronic states (4 atoms): 6 s on 8 vCPUs (AMD EPYC).", "HSE06-D3(BJ) single point of a molecule in the DFT code, with a search for lower electronic states (4 atoms): 17 s on 8 vCPUs (AMD EPYC).", "ωB97M-V single point of a molecule in the DFT code, with a search for lower electronic states (4 atoms): 43 s on 8 vCPUs (AMD EPYC).", "HSE06-D3(BJ) single point, with a search for lower electronic states (96 atoms): 26 s on one H200.", "ωB97M-V single point, with a search for lower electronic states (96 atoms): 42 s on one H200.", "rev-vdW-DF2 single points on 3 structures in the DFT code, with a search for lower electronic states (100 atoms): 1,091 s on 16 vCPUs (AMD EPYC).", "RPBE single points on 3 structures in the DFT code, with a search for lower electronic states (100 atoms): 786 s on 16 vCPUs (AMD EPYC).", "HSE06-D3(BJ) single points on 3 structures in the DFT code, with a search for lower electronic states (100 atoms): 63 s on one H100.", "ωB97M-V single points on 3 structures in the DFT code, with a search for lower electronic states (100 atoms): 160 s on one H100.", "r²SCAN+rVV10 force constants by finite differences in the DFT code, 4 runs (96 to 100 atoms): 1,574 to 3,599 s each on 16 vCPUs (Intel Xeon).", "r²SCAN+rVV10 force constants by finite differences in the DFT code (4 atoms): 56 s on 8 vCPUs (AMD EPYC)."]}